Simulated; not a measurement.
{"series": "A molecule breaks one of a surface atom's bonds (the proton's relay: none; the surface: Si(100)-(2×1), with one F on each dimer atom; the site: 1; the bond: to *Si (a back bond); the atom's end groups: F; the atom's bonds to the solid: 3; the strain, in %: 2)", "what_changes": "the etchant", "about": "These values are gathered from the members' own records, and the series may have further members that aren't given here. A pair of members is compared in the methods that have both. The methods disagree on it if two put it in opposite orders, each by more than any stated margin, and it's otherwise too close to tell if one is within that margin. Signs are counted likewise. A percentage is null where the mean size is within the margin. Agreement between methods doesn't show that they're right.", "quantities": [{"quantity": "the reaction energy, in eV", "methods_and_checks": [{"for": ["F₂"], "about": "Plane-wave PAW DFT on slabs in VASP 6.6.1, with no zero-point terms. A learned potential proposed the structures, r²SCAN+rVV10 converged them, and any other method is a single point on those. Where 17 saddles from the same search were set against experiments, mostly for small molecules on silicon and metals, r²SCAN+rVV10's energy from the gas was off by 0.38 eV on average (70% of their mean size), and too low in 16. Against seven measured activation energies of eliminations from silanes, halodisilanes and germanes in the gas, r²SCAN+rVV10 with zero-point terms was off by 0.18 eV on average (8%), and missed our mark on the changes between like reactions (0.28 eV off, or about 100% of their mean size). On those molecules ωB97M-V (7%) and CCSD(T) (5%) met our marks. The highest step of one atom's removal didn't predict the measured activation energies of eight whole etches of Si and SiO₂, and missed our mark. Three of those, all by halogens or their atoms, had a stage for which no path to a stable product was found, and the other five were off by 0.8 eV on average (about 80%). These checks, and any counts of repeated searches, are from calculations in our DFT code, another code. The quickest 26 of 28 steps that were searched afresh in both codes had the same sort of outcome, though in one a search found only a part of the path. Their r²SCAN+rVV10 barriers and other energies differed by a mean 0.018 eV (under 2%), and by at most 0.05 eV but for two reaction energies (0.13 and 0.28 eV), whose searches probably found different products. The other 2 weren't compared. RPBE has no dispersion term, so can put a state that dispersion binds, as it does a large adsorbed molecule, far too high. The methods' agreement is therefore also counted without it."}, {"for": ["HF"], "about": "Plane-wave PAW DFT on slabs in VASP 6.6.1, with no zero-point terms. A learned potential proposed the structures, r²SCAN+rVV10 converged them, and any other method is a single point on those. Where 17 saddles from the same search were set against experiments, mostly for small molecules on silicon and metals, r²SCAN+rVV10's energy from the gas was off by 0.38 eV on average (70% of their mean size), and too low in 16. Against seven measured activation energies of eliminations from silanes, halodisilanes and germanes in the gas, r²SCAN+rVV10 with zero-point terms was off by 0.18 eV on average (8%), and missed our mark on the changes between like reactions (0.28 eV off, or about 100% of their mean size). On those molecules ωB97M-V (7%) and CCSD(T) (5%) met our marks. The highest step of one atom's removal didn't predict the measured activation energies of eight whole etches of Si and SiO₂, and missed our mark. Three of those, all by halogens or their atoms, had a stage for which no path to a stable product was found, and the other five were off by 0.8 eV on average (about 80%). These checks, and any counts of repeated searches, are from calculations in our DFT code, another code. The quickest 26 of 28 steps that were searched afresh in both codes had the same sort of outcome, though in one a search found only a part of the path. Their r²SCAN+rVV10 barriers and other energies differed by a mean 0.018 eV (under 2%), and by at most 0.05 eV but for two reaction energies (0.13 and 0.28 eV), whose searches probably found different products. The other 2 weren't compared. RPBE has no dispersion term, so can put a state that dispersion binds, as it does a large adsorbed molecule, far too high. The methods' agreement is therefore also counted without it. A value “on a cluster” is a hybrid's on the slab, corrected to the named method on a cluster that is cut from it, and so isn't independent of that hybrid's."}], "members": [{"member": "F₂", "note": "Its own record lists a doubt. A search for the etchant's first reaction there has a record of its own.", "r²SCAN+rVV10": -7.36, "HSE06-D3(BJ)": -7.04, "rev-vdW-DF2": -6.9, "RPBE": -6.25}, {"member": "HF", "r²SCAN+rVV10": -0.91, "HSE06-D3(BJ)": -0.65, "rev-vdW-DF2": -0.74, "RPBE": -0.33, "ωB97M-V on a cluster": -0.88}], "agreement": {"margin": 0.03, "all methods but RPBE and ωB97M-V on a cluster": {"on_each_member's_sign": {"agree": 2, "disagree": 0}, "on_each_pair's_order": {"agree": 1, "disagree": 0}}, "all methods": {"on_each_member's_sign": {"agree": 2, "disagree": 0}, "on_each_pair's_order": {"agree": 1, "disagree": 0}}, "HSE06-D3(BJ) against r²SCAN+rVV10": {"on_each_member's_sign": {"agree": 2, "disagree": 0}, "on_each_pair's_order": {"agree": 1, "disagree": 0}, "mean_difference": 0.29, "mean_absolute_difference_as_percent_of_the_mean_size": 7.0, "mean_absolute_difference_in_changes_between_members_as_percent_of_their_mean_size": 0.9}, "rev-vdW-DF2 against r²SCAN+rVV10": {"on_each_member's_sign": {"agree": 2, "disagree": 0}, "on_each_pair's_order": {"agree": 1, "disagree": 0}, "mean_difference": 0.315, "mean_absolute_difference_as_percent_of_the_mean_size": 7.6, "mean_absolute_difference_in_changes_between_members_as_percent_of_their_mean_size": 4.5}, "RPBE against r²SCAN+rVV10": {"on_each_member's_sign": {"agree": 2, "disagree": 0}, "on_each_pair's_order": {"agree": 1, "disagree": 0}, "mean_difference": 0.845, "mean_absolute_difference_as_percent_of_the_mean_size": 20.4, "mean_absolute_difference_in_changes_between_members_as_percent_of_their_mean_size": 8.2}}}]}